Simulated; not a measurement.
{"formula": "Nb0.75Mn0.25NiP", "space_group": "Pnma", "property": "random alloy", "of": {"alloy": "Nb1-xMnxNiP", "x": 0.25}, "method": {"name": "r²SCAN on a special quasirandom cell of 60 atoms, at 0 K and without the entropy of mixing", "program": "The DFT code, and icet 4.0 for the arrangement", "known_error": "We have no test on such alloys, and in our tests on eight alloys of two metals, the mixing energy missed the measured or fitted one by 17 meV per atom on average, and by 48 in Cu–Au."}, "notes": ["The cell's spins were started in the antiferromagnetic order that was found for MnNiP. No other start was tried, so a lower state may exist, and a real alloy's spins may be disordered. The mixing energy is taken from each end member's own lowest state, which for NbNiP has no moments.", "In our tests on metals, r²SCAN made strong magnets' moments 14% too large on average, and gave moments to many that have no magnetic order, which can also shift a mixing energy.", "Without a U, r²SCAN's gap in a compound with moments on an open d shell can be several times too narrow, or missing."], "values": {"mixing_energy_meV_per_atom": 16.1, "interaction_parameter_eV_per_shared_site": 0.257, "formation_energy_eV_per_atom": -0.828, "net_spin_moment_μB_per_atom": null, "mean_sizes_of_spin_moments_in_atomic_spheres_μB": {"Mn": 3.59}, "density_g_per_cm3": 7.55, "volume_Å3_per_atom": 12.7, "volume_above_vegards_law_percent": 0.6}, "structure": {"cell": {"a": 6.085, "b": 3.589, "c": 6.977}, "sites": [[{"Nb": 0.75, "Mn": 0.25}, "4c", 0.0247, 0.25, 0.1688], ["Ni", "4c", 0.1465, 0.25, 0.566], ["P", "4c", 0.2768, 0.25, 0.8777]], "relaxed_in": "r²SCAN", "starting_structure": "one between the relaxed NbNiP and MnNiP, both begun in the structure of NbNiP, which is a calculated one from the Materials Project"}, "ground_state": {"method": "r²SCAN", "program": "dft", "energy_above_hull_meV_per_atom": 16}, "notes_on_the_results": {"notes": ["The mixing energy takes the end members on the cell's own k-points, and would be 16.1 meV per atom with them on their usual meshes. In our tests on small cells of metals, the k-points left errors of up to 4 meV per atom in the mixing energy.", "The cell's net moment of 0.06 μB per atom doesn't count as a value, since it depends on how this one arrangement shares the atoms between the two directions of spin.", "The structure is the supercell's average, in NbNiP's symmetry, and the atoms lie up to 0.08 Å from its sites. A learned potential took the relaxation's first steps, and DFT finished it.", "The formation energy is relative to bcc Nb, antiferromagnetic δ-Mn (lower in r²SCAN than its usual form), ferromagnetic fcc Ni and black P (measured enthalpies usually start from red P or else from white P, which lies higher)."]}, "run_times": {"this_property": ["r²SCAN single point, 5 runs (12 atoms): from 11 s (224 k-points, spin-polarised, light settings) to 27 s (588 k-points) on 4 vCPUs, summing to 90 s.", "r²SCAN relaxation (12 atoms, 240 k-points, 6 steps): 16 s on 4 vCPUs (AMD EPYC 9R45).", "r²SCAN single point with band energies, 3 runs (12 atoms, 320 k-points): from 16 s (bands at 33 k-points) to 80 s (bands at 256 k-points) on 4 vCPUs, summing to 2.1 min.", "r²SCAN single point with band energies (12 atoms, 320 k-points, bands at 765 k-points): 15 s on 16 vCPUs (AMD EPYC).", "The learned potential PET-OMat, first guess at the structure, which DFT may not use (12 atoms): 14 s on 4 vCPUs (AMD EPYC).", "r²SCAN single point, 9 runs (12 atoms, spin-polarised): from 14 s (72 k-points) to 25 s (224 k-points, light settings) on 4 vCPUs (AMD EPYC), summing to 2.9 min.", "r²SCAN single point, 17 runs: from 8 s (12 atoms, 224 k-points, spin-polarised, light settings) to 7.0 min (60 atoms, 150 k-points, spin-polarised) on 16 vCPUs (AMD EPYC), summing to 13 min.", "r²SCAN relaxation, 7 runs (spin-polarised): from 9 s (12 atoms, 108 k-points, 2 steps) to 5.6 min (60 atoms, 60 k-points, 5 steps) on 16 vCPUs (AMD EPYC), summing to 7.9 min.", "r²SCAN single point with band energies (12 atoms, 600 k-points, bands at 435 k-points, spin-polarised): 29 s on 16 vCPUs (AMD EPYC).", "The learned potential PET-OMat, relaxations of the shaken end members, with the choice of their supercell (60 atoms): 28 s on 4 vCPUs (Intel Xeon).", "icet and the learned potential PET-OMat, search for a special quasirandom structure, and its relaxation to start DFT from (60 atoms): 31 s on 4 vCPUs (Intel Xeon).", "Together these used 6.2 vCPU-hours.", "Its runs, timed or not, include those on its pure end members."]}}